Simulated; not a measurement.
{"formula": "YMg3Sn6", "space_group": "P2_1/m", "property": "Bader charges", "method": {"name": "r²SCAN, with Bader's analysis of the density", "program": "our DFT code", "known_error": "In our tests on over 100 crystals, our DFT code's and VASP's mean charges of an element differed by 0.01 e in the median, and by about 0.3 e at most, in perchlorates, where our DFT code's match a calculation with all the electrons."}, "notes": ["Sites are numbered by element in the order of the structure's list, and are given only where an element's atoms differ by 0.05 e or more.", "A Bader charge is not an oxidation state: in a salt it's usually smaller, and in an alloy it also counts how the atoms share the space.", "Our own script averages the atoms' charges, and gives any maximum of the density on a bond between two like atoms of a non-metal or metalloid to those atoms.", "Electrons between the atoms, as in an electride, count as an atom's unless the density has a maximum there.", "The values leave out spin–orbit coupling.", "The remaining notes are on the crystal's structure and ground state.", "r²SCAN puts grey tin, the reference for Sn, about 0.1 eV per atom too far below white tin, the metal (against the real difference in Mehl et al., arXiv:2010.07168). So a metal's formation energy can be about 0.1 eV too high for each Sn atom, as our fit to measured intermetallics also finds, with a wide scatter. That changes its energy above the hull only where elemental Sn is a competing phase."], "caution": "The crystal's structure or ground state is in some doubt; see the notes after the results.", "values": {"mean_charges_e": {"Y": 1.53, "Mg": 1.47, "Sn": -0.99}, "charges_of_unlike_sites_e": {"Mg1": 1.5, "Mg2": 1.44, "Mg3": 1.47, "Sn1": -1.08, "Sn2": -1.28, "Sn3": -0.85, "Sn4": -0.76, "Sn5": -0.85, "Sn6": -1.13}, "mean_basin_volumes_Å3": {"Y": 18.6, "Mg": 8.0, "Sn": 35.3}}, "structure": {"cell": {"a": 10.223, "b": 4.474, "c": 11.248, "beta": 81.36}, "sites": [["Y", "2e", 0.0573, 0.25, 0.3413], ["Mg", "2e", 0.2196, 0.25, 1.0115], ["Mg", "2e", 0.4479, 0.25, 0.5947], ["Mg", "2e", 0.6396, 0.25, 0.1932], ["Sn", "2e", 0.1719, 0.25, 0.715], ["Sn", "2e", 0.3696, 0.25, 0.3404], ["Sn", "2e", 0.5119, 0.25, 0.9106], ["Sn", "2e", 0.7697, 0.25, 0.5085], ["Sn", "2e", 0.7913, 0.25, 0.8191], ["Sn", "2e", 0.9228, 0.25, 0.0958]], "relaxed_in": "r²SCAN", "starting_structure": "a calculated one from the Alexandria database"}, "ground_state": {"method": "r²SCAN", "program": "our DFT code", "energy_above_hull_meV_per_atom": 143, "magnetic_order": "none"}, "notes_on_the_results": {"notes": ["The remaining notes are on the crystal's structure and ground state.", "The crystal's relaxation moved far from the starting structure.", "Started from a learned potential's guess instead, DFT relaxes the crystal into another form, with space group P2_1/m and 25.86 Å³ per atom, which is 31 meV per atom lower, and which the energy above the hull doesn't count."]}, "run_times": {"this_property": ["Our DFT code, r²SCAN single point with Bader charges (20 atoms, 180 k-points): 47 s on 16 vCPUs (Intel Xeon)."]}}